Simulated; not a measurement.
{"formula": "BaOsF6", "space_group": "R-3", "property": "relaxed structure and formation energy", "method": {"name": "r²SCAN", "program": "dft", "known_error": "On oxides and halides in our tests, it missed measured formation enthalpies by 0.07 eV per atom and volumes by 1% on average. Its competing phases and elements may have used any of our builds. Put on one zero, their energies agreed within 0.13 meV per atom in nine of ten, but about one magnetic run in fifty ended in another state."}, "notes": ["The values with spin–orbit coupling rest on a further run, with no atom moved and the spins started along c. All the others leave it out.", "The hull is built from a list of measured and predicted phases of these elements, in the same method. Most of those were relaxed by a learned potential and then loosely by DFT, which in a few left the potential's cell as it was.", "In our tests the cohesive energies of 22 transition metals missed by 0.4 eV per atom on average, and a compound carries its elements' errors in proportion.", "The formation energy is relative to bcc Ba, hcp Os and F₂ molecules.", "With spin–orbit coupling a gap in r²SCAN is usually too narrow, so it needn't be nearer the real one than the gap without.", "The magnetic orders were compared without spin–orbit coupling, which is strong on Os, and can change which is lowest.", "r²SCAN can choose the wrong magnetic order, or give one to a crystal that really has none."], "caution": "Some of these results are doubtful; see the notes after them.", "values": {"formation_energy_eV_per_atom": -2.827, "energy_above_hull_meV_per_atom": 0, "cohesive_energy_eV_per_atom": 4.76, "band_gap_eV": 0.65, "gap_is_direct": false, "least_direct_gap_eV": 0.68, "density_g_per_cm3": 6.39, "volume_Å3_per_atom": 14.35, "magnetic_order": "ferromagnetic", "kind_of_order_is_decided_in_this_method": false, "net_moment_μB_per_formula_unit": 2.0, "formation_energy_with_spin_orbit_eV_per_atom": -2.83, "band_gap_with_spin_orbit_eV": 0.39, "dimensions_of_bonding": 3, "is_polar": false, "nearest_neighbours_Å": {"Os–F": 1.95, "Ba–F": 2.8}, "neighbours": {"Ba": "12 F (6 at 2.80 and 6 at 2.88 Å) [BaF₁₂ cuboctahedron]", "Os": "6 F at 1.95 Å [OsF₆ octahedron]", "F": "1 Os at 1.95 Å and 2 Ba at 2.80 and 2.88 Å"}, "shortest_distances_of_other_pairs_Å": {"Ba–Os": 3.59}, "lowest_mixture_of_other_formulas": [{"formula": "BaOs2F12", "space_group": "P-1", "share_of_atoms": 0.75, "formation_energy_eV_per_atom": -2.502, "structure_is_from": "OQMD"}, {"formula": "BaF2", "space_group": "Fm-3m", "share_of_atoms": 0.225, "formation_energy_eV_per_atom": -4.183, "structure_is_from": "the Materials Project"}, {"formula": "Os", "share_of_atoms": 0.025}], "energy_above_that_mixture_meV_per_atom": -9}, "structure": {"cell": {"a": 7.445, "c": 7.173}, "sites": [["Ba", "3a", 0, 0, 0], ["Os", "3b", 0, 0, 0.5], ["F", "18f", 0.0706, 0.2363, 0.6621]], "relaxed_in": "r²SCAN", "before_relaxation": {"source": "a calculated one from the Open Quantum Materials Database", "space_group": "R-3", "cell": {"a": 7.221, "c": 7.123}, "sites": [["Ba", "3a", 0, 0, 0], ["Os", "3b", 0, 0, 0.5], ["F", "18f", 0.0558, 0.2366, 0.6697]]}}, "notes_on_the_results": {"notes": ["DFT reaches this structure both by itself and after a learned potential has taken the relaxation's first steps. Its relaxation looked for no distortion of lower symmetry, except any that an order of spins or orbitals brings. A separate calculation of its harmonic phonons, in the same method, gave an imaginary mode. That may mean that the crystal would distort at 0 K, but in a metal or a magnet it can also be only an error of that calculation. These values are for the structure as given.", "Through its 12 F, Ba shares faces with 2 Os, edges with 6 Ba, and corners with 6 Os. Through its 6 F, Os shares faces with 2 Ba, and corners with 6 Ba.", "Another structure of this formula, one from OQMD in space group R-3m, lies 4 meV per atom above the crystal, which counts as a tie, and its volume is about 3% larger.", "The magnetic order is undecided, since the lowest states are too close to rank with confidence.", "The band gap is indirect, from Γ to the zone-boundary point k = (0.5, 0.5, 0). Both edges of the gap belong to the minority spin. The least direct gap within one spin lies at Γ. Here k is in the reciprocal axes of the conventional cell.", "Without a U, the gap in r²SCAN of a compound with moments on an open d shell can be several times too narrow.", "By the formula's charges, its Os has four 5d electrons, and in an octahedron spin–orbit coupling usually leaves such an ion with no moment (J = 0). So the real crystal may well have no moments on Os, and no order of them. In our tests K₂OsBr₆ and Ba₂YIrO₆ kept their moments even with the coupling, though both are really non-magnetic (Warzanowski et al., doi:10.1103/PhysRevB.108.125120, 2023; and Hammerath et al., arXiv:1707.06027, 2017)."]}, "run_times": {"relaxation_and_ground_state": ["r²SCAN single point, 9 runs: from 7 s (8 atoms, 100 k-points, spin-polarised) to 15 s (8 atoms, 325 k-points, spin-polarised) on 4 vCPUs, summing to 95 s.", "r²SCAN single point, 5 runs (spin-polarised): from 7 s (16 atoms, 80 k-points, light settings) to 22 s (16 atoms, 216 k-points) on 16 vCPUs, summing to 67 s.", "r²SCAN relaxation (8 atoms, 160 k-points, spin-polarised, 7 steps): 9 s on 16 vCPUs (AMD EPYC).", "r²SCAN relaxation (8 atoms, 100 k-points, spin-polarised, 6 steps): 12 s on 4 vCPUs (AMD EPYC).", "r²SCAN single point with band energies, 2 runs (8 atoms, 432 k-points, spin-polarised): 9 s (bands at 79 k-points) and 13 s (bands at 201 k-points) on 16 vCPUs (AMD EPYC).", "r²SCAN single point with band energies (8 atoms, 5×5×5 k-mesh, bands at 16 k-points, spin-polarised): 10 s on 4 vCPUs (AMD EPYC).", "r²SCAN+SOC single point with band energies, 2 runs (8 atoms, 5×5×5 k-mesh): 18 s (bands at 16 k-points) and 43 s (with a search for the band edges over many further k-points) on 16 vCPUs (AMD EPYC).", "Together these used 50 vCPU-minutes."]}}